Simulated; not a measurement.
{"material": "amorphous SiO₂/largely crystalline HfO₂ with an oxide layer of 75% In and 25% Ti", "family": "dipole layers between amorphous silica and largely crystalline hafnia", "design": {"dopant": "In", "codopant": "Ti", "share": 25}, "added_cations_1e14_per_cm2": {"In": 5.44, "Ti": 1.81}, "method": "Learned potentials made this structure. NEP89 quenched the two films, and PET-MAD relaxed them, and then, with every mass set to 25 u, melted the middle of the stack at 5000 K, held it at 3200 K for 4.5 ps, cooled it to 1400 K in 9 ps and then to 100 K, and relaxed it. r²SCAN at 500 eV (PAW, Γ point, dipole correction) then relaxed it for up to 12 steps, towards 0.12 eV/Å. Atoms tagged 0 stayed where the potentials put them, and those tagged 2 moved as one body. The undoped stacks' and crystalline oxides' values were calculated beforehand in the DFT code, with the same PAW files. A threshold shift is the vacuum step of a blank, which is the same stack with a layer of HfO₂, less this stack's.", "check_against_measurements": "This method missed its check: for six elements, differences between mean shifts were 0.32 V off, where 0.25 was allowed and predicting no change gives 0.44. That supports a large change's direction, and not its size. The other quantities are unchecked. No measured shift was compared for In. Measured with Ti alone, in other stacks: about +0.25 V for 1 nm of its oxide (Maeng et al., Applied Physics Letters 96, 082905, 2010).", "limits": "There is no silicon channel, gate metal or fixed charge, and the layer was put at the interface by hand. The potentials have no explicit long-range electrostatics. PET-MAD's energies favour large dipoles more than r²SCAN's do, so it probably exaggerates differences between layers. The slab's free faces can set its gap. The melt's height is fixed by an assumed volume for each oxide, which the added thickness mostly repeats.", "note": "This is one small glass. Its step scatters from glass to glass by 0.6 to 1.2 V, depending on the layer, so only the mean of many is a prediction. A state's shares are as the DFT code divides it among the atoms, and another division would give other shares.", "zero_of_the_shifts": "The blank only adds HfO₂ to HfO₂, which should shift nothing, yet its vacuum step lies 0.26 ± 0.05 V from that of the stack with no layer, for an unknown cause. So the zero of these shifts is unsure by about that much, and those from the blank were mostly more negative than the measured ones. This layer's mean shift is negative from the blank and positive from the stack with no layer, so the calculation doesn't show which way it moves a threshold.", "threshold_shift_of_all_cells_V": {"mean": -0.043, "standard_error": 0.065, "cells": 127, "mean_from_the_stack_with_no_layer": 0.22}, "r2SCAN": {"vacuum_step_hafnia_less_silica_eV": -1.441, "slab_gap_eV": 3.522, "highest_filled_state_shares": {"Si": 0.0, "O": 0.95, "Hf": 0.04, "In": 0.0, "Ti": 0.0}, "lowest_empty_state_shares": {"Si": 0.04, "O": 0.51, "Hf": 0.05, "In": 0.34, "Ti": 0.06}, "threshold_shift_V": -0.185, "largest_force_left_eV_per_angstrom": 0.12, "dopants": {"In": {"effective_coordination_number": 4.63, "oxygen_bond_angstrom": 2.131, "share_of_its_oxygens_on_Si": 0.36, "share_of_its_oxygens_on_Hf": 0.76}, "Ti": {"effective_coordination_number": 4.4, "oxygen_bond_angstrom": 1.878, "share_of_its_oxygens_on_Si": 0.3, "share_of_its_oxygens_on_Hf": 0.8}}, "Si_O_Si_bridges": 41, "oxygens_on_one_Si": 14, "O_O_bonds": 0}, "structure_from_the_learned_potentials": {"cell_angstrom": [10.5, 10.5, 29.0], "elements": "Si Si O O Si O O Si O Si Si Si O O O O Si Si O O O O Si O O O O O Si O Si O O O O O Si O Si O Si O O O O O O O O O Si O Si Si Si Si O Si O O O O O Si Si O O O O O O Si O O O O O O Hf O O O O O Hf O O Hf O Hf O O Hf O O O Hf Hf O Hf Hf O O Hf O O O O Hf Hf O Hf Hf Hf O O O O Hf O O O O O O O Hf O Hf Hf O O Hf O O O O Hf Hf Hf O Hf O O O In In O O Ti O O O O O O In O O Ti O O In In In", "tags": "100111101110010111010010101001011010100111000111111010001110000100111010112212212112222221111121121222211212222121211112221111112122212121211122111111111111111111111", "positions_angstrom": [[8.036, 2.39, 11.259], [10.06, 7.42, 6.285], [2.42, 7.739, 7.424], [3.741, 8.391, 9.839], [0.532, 6.328, 17.364], [0.492, 3.477, 9.343], [6.247, 5.728, 10.1], [6.4, 3.985, 6.832], [6.107, 0.083, 10.986], [2.46, 1.429, 11.98], [9.314, 9.523, 13.281], [7.18, 6.887, 5.979], [9.618, 8.591, 7.337], [3.805, 2.282, 12.095], [2.889, 2.609, 8.348], [0.706, 9.259, 9.701], [10.204, 4.169, 10.552], [7.433, 4.7, 9.61], [6.654, 5.325, 5.889], [0.711, 4.826, 11.607], [2.307, 5.9, 5.628], [6.117, 7.909, 5.248], [4.924, 5.148, 10.917], [0.992, 3.598, 6.822], [4.313, 4.011, 9.947], [8.722, 7.001, 5.42], [9.909, 7.304, 11.37], [6.251, 1.048, 8.396], [8.091, 9.01, 7.702], [5.185, 4.904, 12.545], [3.432, 8.661, 8.274], [2.062, 0.904, 10.508], [2.412, 0.143, 13.001], [0.709, 1.144, 8.269], [7.034, 3.436, 10.557], [4.889, 4.062, 7.401], [9.143, 6.763, 12.741], [2.571, 5.163, 8.102], [4.986, 8.916, 5.874], [1.908, 8.044, 11.697], [1.539, 0.093, 9.206], [9.699, 5.536, 13.73], [0.806, 8.001, 5.381], [0.138, 6.085, 7.046], [6.625, 2.439, 6.251], [5.463, 0.283, 13.637], [8.273, 1.23, 10.152], [2.937, 1.998, 15.094], [9.451, 3.084, 11.551], [8.974, 5.091, 9.967], [3.428, 7.689, 11.262], [2.778, 10.134, 8.267], [0.46, 8.556, 11.157], [1.266, 2.675, 8.157], [3.678, 4.028, 8.468], [6.469, 0.862, 6.771], [3.659, 6.149, 10.95], [6.599, 0.34, 12.547], [10.47, 2.83, 14.743], [7.447, 4.266, 8.031], [7.717, 10.283, 6.715], [4.834, 8.659, 7.48], [3.55, 8.438, 5.187], [7.02, 0.322, 9.659], [1.484, 5.181, 6.876], [7.299, 7.582, 7.465], [1.254, 2.24, 12.761], [7.723, 9.436, 9.201], [10.324, 9.766, 12.042], [5.354, 0.035, 5.846], [4.42, 8.028, 12.544], [2.321, 7.546, 5.809], [2.147, 6.679, 17.364], [7.857, 6.0, 17.751], [3.728, 4.36, 23.762], [6.173, 7.854, 23.81], [7.628, 0.965, 20.04], [6.493, 6.102, 21.998], [7.61, 0.854, 22.278], [8.245, 1.026, 16.618], [3.772, 6.099, 21.801], [10.13, 9.626, 18.236], [10.327, 2.768, 18.328], [9.026, 9.602, 21.801], [7.61, 4.353, 22.284], [8.98, 7.854, 23.758], [3.727, 0.855, 23.753], [2.361, 7.851, 22.279], [6.168, 0.849, 23.802], [1.188, 1.045, 14.6], [10.139, 0.868, 19.998], [0.083, 6.273, 18.94], [8.766, 9.751, 19.651], [2.812, 7.855, 20.167], [8.974, 0.856, 23.754], [2.273, 9.668, 15.355], [2.987, 8.446, 16.736], [10.274, 6.102, 23.387], [10.235, 7.459, 16.49], [2.361, 4.353, 22.284], [5.026, 9.6, 23.381], [6.492, 2.604, 21.995], [1.246, 9.602, 22.0], [6.333, 4.43, 17.034], [4.539, 8.539, 18.116], [6.172, 4.349, 23.813], [7.808, 8.085, 15.883], [9.02, 2.607, 21.801], [5.024, 6.1, 23.389], [2.358, 0.854, 22.282], [3.771, 2.61, 21.803], [8.742, 6.13, 19.562], [7.613, 7.852, 22.283], [3.761, 2.476, 19.609], [1.242, 6.101, 21.992], [10.375, 5.031, 16.61], [5.206, 5.868, 18.072], [8.013, 7.877, 20.15], [8.91, 2.552, 19.702], [8.978, 4.36, 23.759], [3.774, 9.6, 21.797], [1.241, 2.602, 21.992], [2.33, 9.788, 18.127], [9.875, 10.392, 14.51], [2.471, 0.868, 20.159], [2.681, 2.106, 17.929], [0.972, 0.841, 18.45], [5.114, 0.773, 16.617], [10.273, 9.601, 23.388], [9.43, 2.726, 16.472], [0.923, 7.85, 23.809], [0.917, 0.854, 23.811], [5.023, 2.602, 23.388], [2.895, 4.278, 20.042], [0.921, 4.35, 23.809], [8.072, 4.368, 20.205], [3.73, 7.853, 23.752], [3.684, 9.649, 19.634], [10.272, 2.603, 23.386], [8.745, 6.125, 15.688], [4.976, 3.618, 15.64], [6.562, 1.012, 17.998], [6.497, 9.601, 21.99], [9.02, 6.104, 21.801], [7.556, 6.617, 12.666], [3.57, 6.112, 19.361], [3.912, 9.564, 13.971], [4.998, 0.72, 19.454], [7.597, 2.886, 18.101], [0.663, 4.082, 13.346], [2.206, 4.593, 13.926], [8.071, 4.116, 15.865], [6.465, 5.988, 15.527], [4.555, 8.029, 15.405], [0.475, 1.054, 16.523], [7.779, 9.76, 12.883], [9.148, 9.581, 16.39], [7.284, 9.623, 18.218], [5.082, 3.023, 18.128], [4.028, 2.19, 16.557], [7.339, 1.806, 12.589], [9.474, 7.988, 13.793], [6.172, 7.672, 17.082], [5.762, 6.692, 13.691], [3.997, 3.5, 13.719]]}, "structure_after_r2SCAN": {"cell_angstrom": [10.5, 10.5, 29.0], "elements": "Si Si O O Si O O Si O Si Si Si O O O O Si Si O O O O Si O O O O O Si O Si O O O O O Si O Si O Si O O O O O O O O O Si O Si Si Si Si O Si O O O O O Si Si O O O O O O Si O O O O O O Hf O O O O O Hf O O Hf O Hf O O Hf O O O Hf Hf O Hf Hf O O Hf O O O O Hf Hf O Hf Hf Hf O O O O Hf O O O O O O O Hf O Hf Hf O O Hf O O O O Hf Hf Hf O Hf O O O In In O O Ti O O O O O O In O O Ti O O In In In", "tags": "100111101110010111010010101001011010100111000111111010001110000100111010112212212112222221111121121222211212222121211112221111112122212121211122111111111111111111111", "positions_angstrom": [[8.054, 2.479, 11.235], [10.06, 7.42, 6.285], [2.42, 7.739, 7.424], [3.772, 8.405, 9.832], [0.648, 6.673, 17.328], [0.479, 3.482, 9.32], [6.234, 5.802, 9.992], [6.4, 3.985, 6.832], [6.146, 0.14, 10.995], [2.526, 1.572, 11.927], [9.353, 9.648, 13.328], [7.18, 6.887, 5.979], [9.618, 8.591, 7.337], [3.89, 2.389, 12.042], [2.889, 2.609, 8.348], [0.755, 9.328, 9.734], [10.208, 4.247, 10.488], [7.446, 4.774, 9.575], [6.654, 5.325, 5.889], [0.747, 4.952, 11.472], [2.307, 5.9, 5.628], [6.117, 7.909, 5.248], [4.953, 5.205, 10.848], [0.992, 3.598, 6.822], [4.309, 4.05, 9.939], [8.722, 7.001, 5.42], [10.029, 7.41, 11.334], [6.251, 1.048, 8.396], [8.091, 9.01, 7.702], [5.31, 4.962, 12.449], [3.432, 8.661, 8.274], [2.121, 0.991, 10.478], [2.45, 0.312, 12.972], [0.709, 1.144, 8.269], [7.051, 3.538, 10.554], [4.889, 4.062, 7.401], [9.229, 6.861, 12.648], [2.571, 5.163, 8.102], [4.986, 8.916, 5.874], [2.002, 8.168, 11.759], [1.577, 0.143, 9.211], [9.82, 5.699, 13.641], [0.806, 8.001, 5.381], [0.138, 6.085, 7.046], [6.625, 2.439, 6.251], [5.51, 0.374, 13.638], [8.279, 1.31, 10.132], [3.031, 2.271, 15.035], [9.464, 3.189, 11.514], [8.989, 5.18, 9.902], [3.486, 7.745, 11.275], [2.778, 10.134, 8.267], [0.554, 8.666, 11.198], [1.266, 2.675, 8.157], [3.678, 4.028, 8.468], [6.469, 0.862, 6.771], [3.682, 6.194, 10.982], [6.638, 0.437, 12.547], [10.554, 3.121, 14.626], [7.447, 4.266, 8.031], [7.717, 10.283, 6.715], [4.834, 8.659, 7.48], [3.55, 8.438, 5.187], [7.048, 0.359, 9.658], [1.484, 5.181, 6.876], [7.299, 7.582, 7.465], [1.34, 2.432, 12.682], [7.749, 9.469, 9.201], [10.392, 9.836, 12.105], [5.354, 0.035, 5.846], [4.505, 8.108, 12.532], [2.321, 7.546, 5.809], [2.254, 7.048, 17.391], [7.984, 6.428, 17.649], [3.936, 4.906, 23.7], [6.381, 8.4, 23.748], [7.805, 1.524, 19.991], [6.701, 6.648, 21.936], [7.818, 1.4, 22.216], [8.355, 1.572, 16.533], [3.98, 6.645, 21.74], [10.299, 10.099, 18.203], [10.48, 3.263, 18.244], [9.235, 10.148, 21.739], [7.818, 4.899, 22.222], [9.189, 8.401, 23.697], [3.935, 1.401, 23.691], [2.569, 8.397, 22.218], [6.376, 1.396, 23.741], [1.256, 1.296, 14.562], [10.303, 1.403, 19.94], [0.165, 6.596, 18.89], [8.939, 10.287, 19.612], [2.962, 8.387, 20.108], [9.182, 1.402, 23.692], [2.247, 9.984, 15.336], [2.98, 8.879, 16.783], [10.483, 6.648, 23.325], [10.37, 7.842, 16.488], [2.57, 4.9, 22.222], [5.234, 10.146, 23.319], [6.7, 3.15, 21.934], [1.455, 10.149, 21.938], [6.456, 4.886, 16.936], [4.651, 9.005, 18.097], [6.38, 4.895, 23.751], [7.916, 8.54, 15.909], [9.228, 3.154, 21.74], [5.232, 6.647, 23.327], [2.566, 1.4, 22.22], [3.979, 3.156, 21.741], [8.821, 6.642, 19.471], [7.821, 8.398, 22.221], [3.919, 3.007, 19.536], [1.45, 6.648, 21.93], [10.519, 5.411, 16.5], [5.336, 6.335, 17.961], [8.184, 8.416, 20.086], [9.082, 3.1, 19.638], [9.187, 4.906, 23.697], [3.982, 10.146, 21.735], [1.449, 3.149, 21.93], [2.495, 10.338, 18.089], [9.936, 10.582, 14.5], [2.644, 1.413, 20.098], [2.821, 2.635, 17.862], [1.119, 1.363, 18.393], [5.248, 1.249, 16.608], [10.482, 10.148, 23.327], [9.569, 3.237, 16.382], [1.131, 8.396, 23.747], [1.125, 1.4, 23.749], [5.231, 3.149, 23.326], [3.076, 4.807, 19.979], [1.13, 4.896, 23.748], [8.196, 4.897, 20.147], [3.938, 8.399, 23.69], [3.862, 10.186, 19.578], [10.48, 3.149, 23.324], [8.878, 6.609, 15.631], [5.068, 4.019, 15.54], [6.713, 1.572, 17.966], [6.705, 10.147, 21.928], [9.228, 6.65, 21.739], [7.672, 6.693, 12.401], [3.722, 6.643, 19.291], [3.908, 9.703, 13.919], [5.168, 1.25, 19.42], [7.753, 3.427, 18.048], [0.757, 4.3, 13.244], [2.31, 4.841, 13.785], [8.173, 4.587, 15.765], [6.57, 6.454, 15.374], [4.499, 8.44, 15.502], [0.588, 1.492, 16.467], [7.832, 9.873, 12.887], [9.153, 10.101, 16.443], [7.486, 10.21, 18.167], [5.246, 3.507, 18.056], [4.138, 2.627, 16.474], [7.372, 1.901, 12.57], [9.425, 8.07, 13.799], [6.168, 8.119, 16.904], [5.937, 6.754, 13.448], [4.041, 3.67, 13.629]]}, "run_times": ["melt and quench of 2 cells with the learned potential PET-MAD, 64 runs (165 atoms): 2,012 to 5,506 s each on 4 vCPUs (AMD EPYC, Intel Xeon).", "r²SCAN relaxation, 127 runs (165 atoms): 102 to 1,129 s each on 16 vCPUs (AMD EPYC, Intel Xeon).", "HSE06 single point, 4 runs (165 atoms): 474 to 1,427 s each on 16 vCPUs (AMD EPYC, Intel Xeon)."]}